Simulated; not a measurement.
{"formula": "Na2BeB2O5", "space_group": "C2/c", "property": "Seebeck coefficient against doping and temperature", "of": {"carriers": "electrons"}, "method": {"name": "Boltzmann equation at a constant relaxation time, on r²SCAN's bands with spin–orbit coupling", "program": "The DFT code and BoltzTraP2 26.3.1", "known_error": "In our only tests with gaps over 1 eV in r²SCAN, on three oxides and TiCoSb, whose gaps reach 2.2 eV, it fell short of all 14 measured coefficients, typically by a third. Our checks add no k-points between the lines that a note describes, so a value can occasionally be off by several times what they show, above all where many bands cross near an edge, as in a supercell."}, "notes": ["Each mass is that of one parabolic band with as many electrons and the same conductivity or Seebeck coefficient.", "The values without an axis are for grains of all orientations side by side. In so low a symmetry the axes are the conductivity's principal ones, which are found anew at each doping and temperature.", "While one sign of carrier conducts, the coefficient depends on how the relaxation time changes with energy, and not on its length. The second set of values has scattering in proportion to the density of states, which in doped crystals missed measurements by more, nearly always falling short, and sometimes had the wrong sign.", "The highest power factor is sought among the dopings of 10¹⁷ to 10²¹ per cm³ that give the coefficient the carriers' own sign, and leave the Fermi level within 0.5 eV of the gap.", "Doping only moves the Fermi level in the static crystal's bands, which is crude at 10²¹ per cm³. Phonon drag and polarons are left out, and whether the crystal can be so doped or so heated isn't calculated.", "The remaining notes are on the crystal's structure and ground state.", "The gap in r²SCAN is typically 20 to 30% too narrow, by our tests."], "values": {"net_doping_per_cm3": [1e+18, 1e+19, 1e+20, 1e+21], "seebeck_coefficient_microvolt_per_K": {"300 K": [-420, -227, -76, null], "600 K": [-510, -314, -136, null], "900 K": [-563, -366, -180, null]}, "seebeck_coefficient_with_scattering_by_density_of_states_microvolt_per_K": {"300 K": [-375, -186, null, null], "600 K": [-463, -268, -99, null], "900 K": [-515, -318, -137, null]}, "seebeck_coefficient_by_axis_microvolt_per_K": {"best conducting": {"300 K": [-420, -228, null, null], "600 K": [-511, -315, -137, null], "900 K": [-565, -368, -181, null]}, "second": {"300 K": [-419, -227, -76, null], "600 K": [-509, -313, -136, null], "900 K": [-563, -366, -179, null]}, "third": {"300 K": [null, null, -76, null], "600 K": [-509, -313, -135, null], "900 K": [-561, -364, -178, null]}}, "conductivity_over_relaxation_time_1e18_per_ohm_m_s": {"300 K": [0.05, 0.5, 4.9, null], "600 K": [0.049, 0.49, 4.8, null], "900 K": [0.048, 0.48, 4.7, null]}, "conductivity_over_relaxation_time_by_axis_1e18_per_ohm_m_s": {"best conducting": {"300 K": [0.061, 0.61, 6.0, null], "600 K": [0.06, 0.6, 5.9, null], "900 K": [0.059, 0.59, 5.9, null]}, "second": {"300 K": [0.048, 0.48, 4.7, null], "600 K": [0.047, 0.47, 4.6, null], "900 K": [0.046, 0.46, 4.5, null]}, "third": {"300 K": [null, null, 3.9, null], "600 K": [0.039, 0.39, 3.8, null], "900 K": [0.038, 0.38, 3.7, null]}}, "fermi_level_above_the_conduction_band_bottom_eV": {"300 K": [-0.06, 0.01, 0.13, null], "600 K": [-0.18, -0.05, 0.12, null], "900 K": [-0.31, -0.13, 0.09, null]}, "conductivity_mass_in_electron_masses": {"300 K": [0.56, 0.56, 0.58, null], "600 K": [0.57, 0.58, 0.59, null], "900 K": [0.59, 0.59, 0.6, null]}, "seebeck_mass_in_electron_masses": {"300 K": [0.56, 0.56, 0.57, null], "600 K": [0.57, 0.57, 0.57, null], "900 K": [0.57, 0.57, 0.58, null]}, "highest_power_factor_over_relaxation_time_1e10_W_per_m_K2_s": {"300 K": 3.2, "600 K": 8.9, "900 K": 16}, "doping_at_that_power_factor_per_cm3": {"300 K": 4e+19, "600 K": 1e+20, "900 K": 2e+20}, "seebeck_coefficient_at_that_power_factor_microvolt_per_K": {"300 K": -130, "600 K": -131, "900 K": -134}, "gap_of_these_bands_eV": 5.62}, "structure": {"cell": {"a": 5.782, "b": 8.143, "c": 8.868, "beta": 100.28}, "sites": [["Na", "8f", 0.0148, 0.1948, 0.0749], ["Be", "4e", 0, 0.7904, 0.25], ["B", "8f", 0.1652, 0.4928, 0.6768], ["O", "4e", 0, 0.4267, 0.25], ["O", "8f", 0.1559, 0.3277, 0.6588], ["O", "8f", 0.1697, 0.0888, 0.8722]], "relaxed_in": "r²SCAN", "starting_structure": "a measured one from the Crystallography Open Database"}, "ground_state": {"method": "r²SCAN", "program": "dft", "energy_above_hull_meV_per_atom": 0, "magnetic_order": "none"}, "notes_on_the_results": {"notes": ["The bands have a gap of 5.62 eV, against a gap of 5.62 eV without spin–orbit coupling.", "Within 0.3 eV of their bottom, the conduction bands have minima at Γ (one valley).", "The sums count the calculated bands' states within 1.2 eV of the band edges, with BoltzTraP2's limit on the Fermi function's argument (fd._FD_XMAX) set to 60. For the second set, our script finds the mean squared velocity at each energy in bins of 0.005 meV, on up to eight randomly shifted k-meshes.", "BoltzTraP2 interpolated the bands from 505 k-points that symmetry leaves distinct, and misses further points near the edges by about 1 meV. The crystal's lattice planes lie up to 8.7 Å apart, so each k-point near a band edge was put on a line of 12 across the zone, at right angles to those planes. As a check, the sums were repeated with lines of half as many, and with a Fourier series that is smoother from one line to the next, each time with other random shifts. That changes the given tables of Seebeck coefficients and conductivities by 5% or less, with a coefficient's size taken as at least 86 μV/K and at most 500. Any that it changes by over 5%, or doesn't give, is null, as is an axis's coefficient wherever its conductivity is. So is any mass or power factor that rests on one, or itself changes by over 10%, or whose best doping isn't settled.", "A Seebeck coefficient is also null where the Fermi level would lie over 0.5 eV beyond the gap, which wasn't calculated."]}, "run_times": {"this_property": ["r²SCAN+SOC single point with band energies, 3 runs (20 atoms, 42 k-points): from 18 s (bands at 35 k-points) to 27 s (bands at 102 k-points) on 16 vCPUs (Intel Xeon), summing to 70 s.", "r²SCAN+SOC single point with band energies, 2 runs (20 atoms, 42 k-points): 49 s (bands at 174 k-points) and 89 s (bands at 175 k-points) on 16 vCPUs (Intel Xeon).", "BoltzTraP2, band interpolation and Boltzmann transport, 3 runs (20 atoms, 12 bands): from 23 s to 29 s (both of those: 505 irreducible k-points) on 4 vCPUs (AMD EPYC), summing to 76 s.", "BoltzTraP2, band interpolation and search for valleys (20 atoms, 12 bands, 162 irreducible k-points): 3 s on 4 vCPUs (Intel Xeon).", "Together these used 61 vCPU-minutes."]}}